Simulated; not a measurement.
{"formula": "OsSbSe", "space_group": "P2_1/c", "property": "point defect", "of": {"defect": "Br on Se's site"}, "method": {"name": "HSE06 supercell at one k-point, with the atoms held where r²SCAN left them after a search in PBEsol, and corrected for its size", "program": "VASP 6.6.1, with our DFT code for the band gap and the permittivities, and pydefect 0.10.1 for the correction"}, "notes": ["Charges from +1 to −3 were calculated, in a supercell of 48 atoms whose images lie 9.5 Å apart. There, at one mean-value k-point, away from Γ, VASP relaxed 19 defect structures with PBEsol, and then, with r²SCAN, the best at each charge that the defect held. A relaxation stops, often at its first step in the second functional, once it is predicted to gain under 4 meV more in the first or 8 meV in the second, and that gain is counted. One that runs out of steps may have up to 50 meV left. The size correction (after Kumagai and Oba) uses a static permittivity of 24 to 26 by axis.", "Only the nearest neighbours are listed, so longer bonds may be left out.", "The remaining notes are on the crystal's structure and ground state.", "The gap in r²SCAN is typically 20 to 30% too narrow, by our tests.", "With spin–orbit coupling a gap in r²SCAN is usually too narrow, so it needn't be nearer the real one than the gap without."], "caution": "Some of these results are doubtful; see the notes after them.", "values": {"host_band_gap_eV": 1.79, "stable_charges": null, "transition_levels": [{"charges": "+1/0", "above_valence_band_eV": 1.05, "below_conduction_band_eV": 0.74}, {"charges": "0/-1", "above_valence_band_eV": 1.19, "below_conduction_band_eV": 0.61}, {"charges": "-1/-3", "above_valence_band_eV": null, "below_conduction_band_eV": null}]}, "structure": {"cell": {"a": 6.414, "b": 6.338, "c": 6.454, "beta": 112.8}, "sites": [["Os", "4e", 0.2131, 0.0053, 0.2001], ["Sb", "4e", 0.3553, 0.635, 0.121], ["Se", "4e", 0.1502, 0.1331, 0.8175]], "relaxed_in": "r²SCAN", "starting_structure": "a calculated one from the Materials Project"}, "ground_state": {"method": "r²SCAN", "program": "our DFT code", "energy_above_hull_meV_per_atom": 0, "magnetic_order": "none"}, "notes_on_the_results": {"notes": ["VASP then ran HSE06 on four of the defect's structures and on the perfect cell, with the atoms held. Those are the states that were stable in r²SCAN or might become so, and the hybrid hasn't tested any other charge. The valence-band top is the perfect cell's highest level, moved by r²SCAN's step from its k-point to the true top, and the gap of 1.8 eV is HSE06's by our DFT code. These values leave out spin–orbit coupling, which narrows the ground state's gap by 0.12 eV.", "The study in r²SCAN has these doubts. At a charge of −3, but for the move of the conduction-band bottom to HSE06's, electrons are bound hardly more deeply than in the perfect crystal, if at all, and may lie on the host. So that charge isn't counted. Whether a charge more negative than −1 is stable isn't known, since that turns on an energy that this method can't give. The hybrid ran only on its structures, so a level beside a charge of −3 isn't settled here either.", "As the Fermi level rises through the gap, the defect's charge seems to go from +1 to 0, then −1, then −3. (+1/0) lies 1.05 eV above the valence-band top and 0.74 eV below the conduction-band bottom. (0/−1) lies 1.19 eV above the valence-band top and 0.61 eV below the conduction-band bottom. (−1/−3) isn't settled, and came out 1.55 eV above the valence-band top and 0.24 eV below the conduction-band bottom. It takes more than one electron at once, and there the charge −2 lies at most 0.24 eV higher (which is what a free electron adds to the charge of −1), so the size of any negative U isn't known.", "Counting from the valence-band top, the study from r²SCAN's energies, in the same gap, has (+1/0) at 1.11 eV; (0/−1) at 1.26 eV; (−1/−3) at 1.62 eV. Not all of that study's levels are settled.", "At a charge of +1, it has 3 Os at 2.47 to 2.52 Å and 1 Sb at 2.89 Å, where Se had 3 Os at 2.45 to 2.50 Å and 1 Sb at 2.74 Å. At a charge of 0, with one unpaired electron and 67% of the atoms' spin on two Os, it has 3 Os at 2.55 to 2.60 Å and 1 Sb at 2.85 Å, where Se had 3 Os at 2.45 to 2.50 Å and 1 Sb at 2.74 Å. At a charge of −1, it has 3 Os at 2.58 to 2.68 Å and 1 Sb at 2.83 Å, where Se had 3 Os at 2.45 to 2.50 Å and 1 Sb at 2.74 Å. At a charge of −3, it has 3 Os at 2.58 to 2.70 Å and 1 Sb at 2.87 Å, where Se had 3 Os at 2.45 to 2.50 Å and 1 Sb at 2.74 Å.", "This method has missed carriers that trap themselves on low-spin Co in its oxides, so it may miss one on Os here, and a level near a band edge may in truth be deeper. That near the conduction-band bottom, and at so high a charge, (−1/−3) may not lie in the gap at all, given the error of the correction for the cell's size.", "The charge 0 is stable by only 0.07 eV, which is within this method's error, so it may not be stable at all."], "on_the_method": {"known_error": "Twenty donors' levels were 0.13 eV from measured ones on average, but the eight deeper than 0.1 eV were 0.3 off and the worst 1.2."}}, "run_times": {"this_property": ["Our DFT code, r²SCAN single point (12 atoms, 40 k-points): 10 s on 4 vCPUs (Intel Xeon).", "Our DFT code, HSE06 single point with band energies (12 atoms, 72 k-points, bands at 7 k-points): 4.8 min on 16 vCPUs (Intel Xeon).", "Our DFT code, r²SCAN single point with band energies (12 atoms, 80 k-points, bands at 4 k-points): 17 s on 4 vCPUs (Intel Xeon).", "Our DFT code, r²SCAN DFPT Γ-point phonons, permittivity and Born charges with their ground state (12 atoms, 96 k-points, further k-points of its own for the field's response): 1.8 min on 16 vCPUs (Intel Xeon).", "pydefect, finite-size charge corrections, 24 runs: 2 to 3 s each on 4 vCPUs (AMD EPYC), summing to 58 s.", "Its runs, timed or not, include those on the perfect crystal, and the semilocal search for the defect's structures."]}}